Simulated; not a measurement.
{"formula": "C13H11ClO3S", "space_group": "P-1", "property": "spin–orbit splittings at the band edges", "method": {"name": "r²SCAN with spin–orbit coupling", "program": "dft", "known_error": "In our tests on 11 semiconductors with no atom heavier than tellurium, r²SCAN's split-off energies were typically 5% under the measured ones (in Carrier and Wei, arXiv:cond-mat/0403409), while its gaps are usually too narrow, and its spin splittings have had only one test against measurement (Sakano et al., arXiv:1205.3005)."}, "notes": ["The bands, and so the gap, were made self-consistent with spin–orbit coupling, with no atom moved.", "The crystal has an inversion, which with time reversal keeps every level twofold, so no band's spins are split.", "Coordinates of k are in the reciprocal axes of the conventional cell.", "The remaining notes are on the crystal's structure and ground state.", "In a crystal of molecules, the gap in r²SCAN+rVV10 was typically 35 to 45% narrower than by G₀W₀ in our tests."], "values": {"r²SCAN_gap_without_the_coupling_eV": 3.75, "r²SCAN_gap_with_the_coupling_eV": 3.75, "valence_top_at": "near k = (0.5, 0.33, −0.42)", "conduction_bottom_at": "near k = (0.42, 0.08, 0)", "valence_spin_splitting_meV": 0, "valence_spin_splitting_coefficient_α_eV_Å": 0, "conduction_spin_splitting_meV": 0, "conduction_spin_splitting_coefficient_α_eV_Å": 0}, "structure": {"cell": {"a": 7.328, "b": 8.495, "c": 9.811, "alpha": 93.37, "beta": 97.45, "gamma": 95.63}, "sites": [["C", "2i", 0.0284, 0.2737, 0.0249], ["C", "2i", 0.0195, 0.6252, 0.7475], ["C", "2i", 0.0912, 0.3081, 0.1653], ["C", "2i", 0.15, 0.2018, 0.9323], ["C", "2i", 0.149, 0.6919, 0.027], ["C", "2i", 0.1961, 0.5931, 0.8024], ["C", "2i", 0.1905, 0.8925, 0.4003], ["C", "2i", 0.2122, 0.0393, 0.4739], ["C", "2i", 0.2622, 0.6262, 0.9417], ["C", "2i", 0.2687, 0.7644, 0.4566], ["C", "2i", 0.3108, 0.0593, 0.6053], ["C", "2i", 0.3667, 0.7846, 0.5883], ["C", "2i", 0.3867, 0.9313, 0.663], ["H", "2i", 0.0304, 0.4032, 0.3608], ["H", "2i", 0.1242, 0.072, 0.9238], ["H", "2i", 0.1142, 0.8789, 0.2976], ["H", "2i", 0.1247, 0.2417, 0.8285], ["H", "2i", 0.153, 0.1398, 0.4296], ["H", "2i", 0.2299, 0.2851, 0.2064], ["H", "2i", 0.2, 0.7145, 0.1359], ["H", "2i", 0.2585, 0.6501, 0.3995], ["H", "2i", 0.2961, 0.2323, 0.9712], ["H", "2i", 0.3326, 0.1735, 0.6628], ["H", "2i", 0.3987, 0.5992, 0.9836], ["O", "2i", 0.2241, 0.4319, 0.5742], ["O", "2i", 0.4587, 0.6632, 0.6457], ["O", "2i", 0.4763, 0.4305, 0.7692], ["S", "2i", 0.3377, 0.511, 0.6934], ["Cl", "2i", 0.4882, 0.043, 0.1738]], "relaxed_in": "r²SCAN+rVV10", "starting_structure": "a measured one from the Crystallography Open Database"}, "ground_state": {"method": "r²SCAN+rVV10", "program": "dft", "energy_above_hull_meV_per_atom": 241, "magnetic_order": "none"}, "notes_on_the_results": {"notes": ["Without the coupling, neither edge is a threefold level that lies clear of the other bands, so no split-off energy is given.", "The remaining notes are on the crystal's structure and ground state.", "Its volume ends 8% smaller than in the measured structure from which it began. The calculation leaves out thermal and zero-point expansion."]}, "run_times": {"this_property": ["r²SCAN single point, 2 runs (58 atoms): 7 s (20 k-points) and 17 s (72 k-points) on 16 vCPUs (AMD EPYC).", "r²SCAN single point with band energies, 2 runs (58 atoms, 20 k-points): 19 s (bands at 53 k-points) and 27 s (bands at 95 k-points) on 16 vCPUs (AMD EPYC).", "r²SCAN+SOC single point with band energies (58 atoms, 20 k-points, with a search for the band edges over many further k-points): 27 s on 16 vCPUs (AMD EPYC).", "Together these used 26 vCPU-minutes."]}}